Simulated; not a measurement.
{"subject": "Segregation of Ta to the coincidence interface of Cu(111) with β-Si3N4(0001)", "series": ["Guests at the coincidence interface of Cu(111) with β-Si3N4(0001), in which the guest changes", "Ta at the interfaces of Cu (fcc), in which the other material or the faces that meet changes"], "method": "Plane-wave PAW r²SCAN, at a cutoff of 510 eV, with no spin–orbit coupling, zero-point energy or entropy. The periodic cell has 116 sites and one guest for every 0.50 nm² of the interface, 7.6 Å from its images. Its size is fixed, and its second interface, whose atoms are held, is 14.0 Å away across the Cu. The learned potential PET-MAD proposed forms at the interface from 20 starts. r²SCAN relaxed 6 of those forms, mostly the likeliest to be lowest. The perfect crystal, in a cell of 108 sites, was searched likewise. The starts had the guest both on sites and in holes, and an atom that it replaces goes to the perfect crystal. A guest beside a vacancy wasn't tried, and a large one may lie lower there. Nor was it tried on the sites of the Si3N4 or inside that, where it may lie lower. Relaxations ran to 0.015 eV/Å, looser than the program's default, on 6 k-points with a Gaussian smearing of 0.25 eV. Each energy is a single point on 42 k-points, at a smearing of 0.15 eV, with a search for lower electronic states, extrapolated to no smearing. In those the program solves a few k-points and interpolates to the rest, which isn't its default, and the search's trials take a coarser mesh. The other cells' meshes are about as dense. The other methods are such single points on r²SCAN's lowest structures, scaled to their own volume of Cu: PBEsol (480 eV, lengths × 0.9964) and RPBE (480 eV, lengths × 1.0269). Neighbours are an element's atoms up to 1.25 times as far as its nearest. A segregation energy is a form's energy less that of the guest's lowest form in the perfect crystal, so a negative one means that the interface binds it. Whether the guest would dissolve or precipitate isn't tested.", "known_errors": "In our tests on 6 cases at interfaces, twice the area moved the lowest segregation energy by 0.04 eV on average (8% of the mean size, and at most 0.11 eV), and the change in the work of separation by 0.07 eV on average (8% of the mean size, and at most 0.18 eV). Harder searches on other potentials found a form over 0.05 eV lower, in the bulk or at the interface, in none of 20 random cases, and on the faces in 4 of 20. None of those tests had a compound wire or SiO2. ", "lab_check": "Too few measurements could be compared to pass or fail our segregation energies at interfaces. Against the only one, a loosely measured enthalpy at Al's interface with Al₂O₃, r²SCAN bound the guest too weakly, by 57% of the measured size.", "clean_interface": {"method": "r²SCAN", "surface_cells_of_wire_and_partner": [9, 1], "angle_between_their_shortest_lattice_vectors_deg": 0.0, "wire_strain_percent": 0, "partner_principal_strains_percent": [-0.3, -0.3], "wire_thickness_A": 14.0, "partner_thickness_A": 11.8, "wire_atoms_in_a_full_layer": 9, "wire_atoms_added_at_the_interface": -3, "wires_outer_layers": [{"atoms": 6, "spacing_from_the_partners_first_layer_A": 1.36}], "pairs_across_the_interface": {"Cu-N": {"shortest_A": 2.0, "within_2.44_A": {"pairs_per_nm2": 12.0, "mean_A": 2.01}}, "Cu-Si": {"shortest_A": 2.43, "within_2.92_A": {"pairs_per_nm2": 12.0, "mean_A": 2.51}}}, "work_of_separation_J_m2": 2.74, "parted_face": "The faces keep the interface's own arrangement or number of atoms, so they aren't both perfect.", "work_of_adhesion_against_a_perfect_face_J_m2": 2.17, "work_of_parting_one_layer_within_the_wire_J_m2": 2.68, "found_by": "learned potentials' searches over translations and the number of the wire's atoms, with the lowest forms relaxed in r²SCAN. The orientation and termination were chosen, and the interface was kept sharp."}, "in_the_perfect_crystal": [{"form": "in place of Cu", "r²SCAN": {"site_without_the_guest": {"neighbours": "12 Cu at a mean 2.53 Å", "Voronoi_volume_A3": 11.4}, "guest_to_neighbours_A": {"Cu": [2.59, 2.59, 2.59, 2.59, 2.59, 2.59, 2.59, 2.59, 2.59, 2.59, 2.59, 2.59]}, "guest_Voronoi_volume_A3": 12.3, "largest_move_of_the_host_A": 0.06, "guest_Bader_charge_e": 1.17, "guest_Hirshfeld_moment_muB": 0.0}, "PBEsol": {"guest_Hirshfeld_moment_muB": 0.0}, "RPBE": {"guest_Hirshfeld_moment_muB": 0.0}}], "at_the_interface": [{"form": "in place of Cu, 0.7 Å from the plane", "such_places_per_nm2": 6.02, "r²SCAN": {"site_without_the_guest": {"neighbours": "1 N at a mean 2.00 Å, 7 Cu at a mean 2.52 Å and 2 Si at a mean 2.69 Å", "Voronoi_volume_A3": 12.2}, "guest_to_neighbours_A": {"N": [1.99], "Cu": [2.51, 2.53, 2.57, 2.59, 2.59, 2.6, 2.61], "Si": [2.63, 2.87, 3.21]}, "guest_Voronoi_volume_A3": 13.0, "largest_move_of_the_host_A": 0.18, "guest_Bader_charge_e": 1.39, "guest_Hirshfeld_moment_muB": 0.0, "segregation_energy_eV": -0.67}, "PBEsol": {"guest_Hirshfeld_moment_muB": 0.0}, "RPBE": {"guest_Hirshfeld_moment_muB": 0.0}}, {"form": "in place of Cu, 0.2 Å from the plane", "such_places_per_nm2": 6.02, "r²SCAN": {"site_without_the_guest": {"neighbours": "1 N at a mean 2.01 Å, 7 Cu at a mean 2.57 Å and 3 Si at a mean 2.94 Å", "Voronoi_volume_A3": 12.8}, "guest_off_that_site_A": 0.75, "guest_to_neighbours_A": {"N": [2.09, 2.24, 2.43], "Cu": [2.58, 2.6, 2.65, 2.77, 2.79, 2.84, 2.97], "Si": [2.61, 2.76, 2.99]}, "guest_Voronoi_volume_A3": 12.5, "largest_move_of_the_host_A": 0.45, "guest_Bader_charge_e": 1.59, "guest_Hirshfeld_moment_muB": 0.0, "segregation_energy_eV": -0.46}}, {"form": "in place of Cu, 2.7 Å from the plane", "such_places_per_nm2": 6.02, "r²SCAN": {"site_without_the_guest": {"neighbours": "11 Cu at a mean 2.53 Å", "Voronoi_volume_A3": 12.3}, "guest_to_neighbours_A": {"Cu": [2.46, 2.52, 2.53, 2.56, 2.59, 2.62, 2.63, 2.63, 2.65, 2.67, 2.68]}, "guest_Voronoi_volume_A3": 13.2, "largest_move_of_the_host_A": 0.23, "guest_Bader_charge_e": 1.18, "guest_Hirshfeld_moment_muB": 0.0, "segregation_energy_eV": -0.05}}, {"form": "in place of Cu, 1.8 Å from the plane (the roomiest site)", "such_places_per_nm2": 6.02, "r²SCAN": {"site_without_the_guest": {"neighbours": "10 Cu at a mean 2.51 Å", "Voronoi_volume_A3": 13.0}, "guest_off_that_site_A": 1.01, "guest_to_neighbours_A": {"N": [2.38], "Cu": [2.54, 2.56, 2.58, 2.64, 2.69, 2.77, 2.87, 2.97], "Si": [2.79, 3.1]}, "guest_Voronoi_volume_A3": 14.7, "largest_move_of_the_host_A": 0.48, "guest_Bader_charge_e": 1.32, "guest_Hirshfeld_moment_muB": 0.0, "segregation_energy_eV": 0.02}}, {"form": "in place of Cu, 2.7 Å from the plane (the tightest site)", "such_places_per_nm2": 6.02, "r²SCAN": {"site_without_the_guest": {"neighbours": "12 Cu at a mean 2.53 Å", "Voronoi_volume_A3": 11.4}, "guest_to_neighbours_A": {"Cu": [2.54, 2.54, 2.55, 2.56, 2.56, 2.57, 2.57, 2.57, 2.59, 2.59, 2.6, 2.63]}, "guest_Voronoi_volume_A3": 12.1, "largest_move_of_the_host_A": 0.15, "guest_Bader_charge_e": 1.14, "guest_Hirshfeld_moment_muB": 0.0, "segregation_energy_eV": 0.18}}, {"form": "interstitial, 1.2 Å from the plane, towards the Si3N4", "such_places_per_nm2": 2.01, "r²SCAN": {"nearest_site_of_the_clean_cell_A": 2.37, "guest_to_neighbours_A": {"N": [2.33, 2.33, 2.33, 2.47, 2.47, 2.47], "Cu": [2.58, 2.58, 2.58], "Si": [2.74, 2.75, 2.75, 2.89, 2.89, 2.89]}, "guest_Voronoi_volume_A3": 12.5, "largest_move_of_the_host_A": 0.28, "guest_Bader_charge_e": 1.66, "guest_Hirshfeld_moment_muB": 0.0, "segregation_energy_eV": 0.42}}], "lowest_form": {"segregation_energy_eV": {"r²SCAN": -0.67, "PBEsol": -0.48, "RPBE": -0.79}, "agreement": "The methods agree on the sign. In r²SCAN, PBEsol and RPBE the interface binds the guest. They span 0.31 eV, or 39% of the largest."}, "cohesion": {"method": "The cell is parted between its two materials by 13 Å of vacuum, with a dipole correction, and relaxed. The change in the work of separation is the guest's energy on the faces less that in its lowest form at the interface (Rice and Wang's measure), so a positive one strengthens it and a negative one embrittles it. This is ideal brittle parting, with no plasticity, and it matters only as far as the guest gathers there. r²SCAN relaxed 7 of the potential's forms on the faces. Some places that would also draw an added Cu atom out of the perfect crystal aren't counted for an added guest. The two materials stay joined at the cell's second interface.", "lab_check": "This sort missed its lab check, of the sign of a guest's effect on adhesion. With the guest in the lowest form that counted on either face, r²SCAN (in some cases r²SCAN+rVV10) had the right sign in 12 of 13 cases where it lowers a measured adhesion, and in 6 of 11 where it raises one (3 of 11 before we found values on oxides' faces unsound, and stopped counting them). With the guest kept on the wire's face those were 9 of 13 and 9 of 11. Most of the measurements are loose, and a bare face can be far more reactive than a real one.", "doubts": ["Some of these results are doubtful; see the notes after them."], "with_the_guest_on_the_face_of_the_wire": {"form": "in place of Cu, 1.8 Å beneath the outermost plane of the face of Cu", "r²SCAN": {"site_without_the_guest": {"neighbours": "12 Cu at a mean 2.51 Å", "Voronoi_volume_A3": 11.2}, "guest_to_neighbours_A": {"Cu": [2.49, 2.5, 2.55, 2.55, 2.57, 2.57, 2.58, 2.58, 2.58, 2.66, 2.66, 2.67]}, "guest_Voronoi_volume_A3": 12.1, "largest_move_of_the_host_A": 0.31, "guest_Bader_charge_e": 1.18, "guest_Hirshfeld_moment_muB": 0.0, "change_in_work_function_eV": -0.09, "segregation_energy_eV": 0.0}, "PBEsol": {"guest_Hirshfeld_moment_muB": 0.0}, "RPBE": {"guest_Hirshfeld_moment_muB": 0.0}, "change_in_work_of_separation_eV_per_guest": {"r²SCAN": 0.67, "PBEsol": 0.46, "RPBE": 0.76}}, "with_the_guest_on_the_face_of_the_other_material": {"form": "added, 0.8 Å beyond the outermost plane of the face of Si3N4", "r²SCAN": {"guest_to_neighbours_A": {"N": [1.77]}, "largest_move_of_the_host_A": 1.27, "guest_Bader_charge_e": 1.4, "guest_Hirshfeld_moment_muB": 1.0, "change_in_work_function_eV": -1.81}, "PBEsol": {"guest_Hirshfeld_moment_muB": 0.98}, "RPBE": {"guest_Hirshfeld_moment_muB": 1.03}}, "notes_on_the_results": {"doubts": ["Relaxed again without the guest, the host of the form on the Si3N4 ends in another form, 0.19 eV below the clean parted cell in r²SCAN. The guest's energies there count from that host. If it takes that form only once the guest has gone, they're too high by as much.", "The clean Cu parts more easily within itself, so this isn't where the joint would break, and its own atoms may also gain by staying on the other face.", "So its faces are metastable, and the value of a guest that disturbs them is unsure by up to about 0.7 eV.", "The bare Si3N4 is rough and soft. "]}}, "structure": {"about": "The lowest form at the interface, relaxed in r²SCAN, in Å, from the guest outwards. The interface is normal to z.", "cell": [[7.585, 0.0, 0.0], [-3.792, 6.569, 0.0], [0.0, 0.0, 25.863]], "atoms": "Ta 0.00 0.00 0.00; N -0.10 1.27 1.52; Cu -1.26 0.80 -2.02; Cu 2.52 0.19 0.06; Cu 0.08 -1.49 -2.10; Cu -2.59 -0.08 0.03; Cu 1.33 0.82 -2.07; Cu 1.44 -2.16 0.05; Cu -1.17 2.33 0.04; Si -1.21 -1.82 1.47; Si 1.58 1.90 1.46; Si -0.97 0.77 2.96; N 0.19 -2.87 1.48; N -1.15 -0.94 2.99; Cu -2.44 -1.43 -2.03; Cu 2.60 -1.40 -1.95; Cu 0.06 2.98 -2.02; N 2.29 1.42 2.96; N 3.72 -0.60 1.48; N -2.54 1.46 2.83; Cu -1.21 -0.69 -4.09; Cu -3.74 0.80 -2.01; Cu 0.04 1.49 -4.08; Cu -2.48 2.96 -2.02; Cu 1.33 -0.70 -4.09; Si 3.42 -2.32 1.43; Cu -3.82 2.32 0.03; N -0.12 1.22 4.40; N 2.64 -2.71 2.96; Si -3.90 0.39 2.90; Si -1.14 -1.91 4.41; Si 1.47 1.92 4.40; Cu -2.49 1.50 -4.12; Cu 0.06 -2.91 -4.13; Cu 2.59 1.50 -4.11; Si -2.74 3.19 2.91; N 0.26 -2.92 4.39; Cu 2.58 -2.88 -4.06; Cu 3.84 -0.69 -4.05; N 3.67 -0.53 4.38; Si -0.94 0.76 5.85; N 5.05 -2.96 1.35; Si 3.48 -2.25 4.39; N -1.11 -0.96 5.86; Cu 0.05 0.02 -6.13; Cu -5.00 2.97 -2.06; N 2.28 1.43 5.85; N -2.52 1.45 5.82; Cu -1.23 -2.17 -6.13; Cu -2.48 0.01 -6.14; Cu 1.32 -2.16 -6.13; Cu -1.21 2.22 -6.14; Cu 1.31 2.22 -6.13; Cu 2.58 0.02 -6.13; N 2.66 -2.70 5.85; Si -3.90 0.41 5.83; Cu 5.10 -2.89 -4.07; Si -2.72 3.16 5.84; N 5.06 -2.94 4.37; N -0.10 1.22 7.29; Cu 3.84 -2.17 -6.12; Cu -3.75 2.21 -6.18; Si -1.13 -1.90 7.31; Si 1.48 1.92 7.30; N 0.27 -2.92 7.29; N 3.66 -0.53 7.29; Cu 0.03 -1.45 -8.17; Cu -1.22 0.74 -8.18; Cu 1.31 0.75 -8.17; Si 3.49 -2.25 7.30; Cu 2.57 -1.46 -8.17; Cu -2.49 -1.47 -8.21; Cu 0.06 2.95 -8.22; Si -0.93 0.76 8.74; N -1.11 -0.96 8.76; Cu -3.76 0.73 -8.19; Cu -2.49 2.94 -8.19; N 2.29 1.44 8.75; N -2.51 1.45 8.76; N 5.07 -2.93 7.30; N 2.67 -2.70 8.75; Si -3.90 0.42 8.74; Si -2.70 3.16 8.74; Cu -5.04 2.94 -8.22; N -0.09 1.23 10.18; Cu 1.29 -0.73 -10.18; Cu 0.08 1.48 -10.22; Cu -1.24 -0.74 -10.24; Si -1.13 -1.89 10.23; Si 1.49 1.93 10.23; N 0.27 -2.91 10.18; Cu -2.50 1.46 -10.21; Cu -0.01 -2.89 -10.22; Cu 2.56 1.47 -10.24; N 3.68 -0.54 10.18; Cu 3.82 -0.78 -10.22; Cu 2.58 -2.92 -10.24; Si 3.49 -2.25 10.23; Si -0.89 0.74 11.62; N -1.11 -0.95 11.66; N 5.08 -2.93 10.26; N 2.30 1.44 11.66; N -2.51 1.45 11.62; Cu 5.09 -2.92 -10.51; Cu 0.07 0.02 -12.19; N 2.66 -2.71 11.66; Si -3.93 0.40 11.62; Si -2.70 3.20 11.62; Cu 1.23 -2.18 -12.19; Cu -1.14 2.12 -12.21; Cu 2.56 -0.07 -12.19; Cu -2.61 -0.07 -12.21; Cu -1.21 -2.11 -12.57; Cu 1.35 2.11 -12.57; Cu -3.77 2.30 -12.21; Cu 3.72 -2.22 -12.57"}, "run_times": ["relaxations with the learned potential PET-MAD, which propose the guest's sites, 3 runs (108 to 116 atoms): 130 to 224 s each on 16 vCPUs (AMD EPYC, Intel Xeon).", "r²SCAN relaxation, 17 runs (108 to 117 atoms): 95 to 3,320 s each on 8 vCPUs (AMD EPYC, Intel Xeon).", "r²SCAN single point, with a search for lower electronic states, in the DFT code, 3 runs (108 to 116 atoms): 29 to 62 s each on one H200.", "r²SCAN single point, with a search for lower electronic states, in the DFT code, 11 runs (108 to 117 atoms): 315 to 1,163 s each on 16 vCPUs (AMD EPYC, AMD EPYC 9755, Intel Xeon).", "PBEsol stresses of the perfect crystal, for its lattice, in the DFT code (1 atoms): 4 s on 16 vCPUs (AMD EPYC).", "PBEsol single point, with a search for lower electronic states, in the DFT code, 6 runs (108 to 117 atoms): 504 to 798 s each on 16 vCPUs (AMD EPYC, Intel Xeon).", "PBEsol single point, with a search for lower electronic states, in the DFT code, 2 runs (108 to 116 atoms): 22 to 25 s each on one H200.", "RPBE stresses of the perfect crystal, for its lattice, in the DFT code (1 atoms): 5 s on 16 vCPUs (AMD EPYC).", "RPBE single point, with a search for lower electronic states, in the DFT code, 6 runs (108 to 117 atoms): 306 to 1,243 s each on 16 vCPUs (AMD EPYC, Intel Xeon).", "RPBE single point, with a search for lower electronic states, in the DFT code (108 atoms): 30 s on one H100.", "r²SCAN relaxation, in which at least one calculation stopped for want of memory: 439 s on 8 vCPUs (AMD EPYC).", "r²SCAN relaxation, 8 runs (116 to 117 atoms): 319 to 1,623 s each on 16 vCPUs (AMD EPYC, Intel Xeon).", "RPBE single point, with a search for lower electronic states, in the DFT code, 2 runs (116 atoms): 24 to 31 s each on one H200.", "PBEsol single point, with a search for lower electronic states, in the DFT code (116 atoms): 34 s on one H100."]}